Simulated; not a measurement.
{"material": "amorphous SiO₂/largely crystalline HfO₂ with an oxide layer of 75% Mo and 25% Ge", "family": "dipole layers between amorphous silica and largely crystalline hafnia", "design": {"dopant": "Ge", "codopant": "Mo", "share": 75}, "added_cations_1e14_per_cm2": {"Ge": 1.81, "Mo": 5.44}, "method": "Learned potentials made this structure. NEP89 quenched the two films, and PET-MAD relaxed them, and then, with every mass set to 25 u, melted the middle of the stack at 5000 K, held it at 3200 K for 4.5 ps, cooled it to 1400 K in 9 ps and then to 100 K, and relaxed it. r²SCAN at 500 eV (PAW, Γ point, dipole correction) then relaxed it for up to 12 steps, towards 0.12 eV/Å. Atoms tagged 0 stayed where the potentials put them, and those tagged 2 moved as one body. The undoped stacks' and crystalline oxides' values were calculated beforehand in the DFT code, with the same PAW files. A threshold shift is the vacuum step of a blank, which is the same stack with a layer of HfO₂, less this stack's.", "check_against_measurements": "This method missed its check: for six elements, differences between mean shifts were 0.32 V off, where 0.25 was allowed and predicting no change gives 0.44. That supports a large change's direction, and not its size. The other quantities are unchecked. No measured shift was compared for Ge. No measured shift was compared for Mo.", "limits": "There is no silicon channel, gate metal or fixed charge, and the layer was put at the interface by hand. The potentials have no explicit long-range electrostatics. PET-MAD's energies favour large dipoles more than r²SCAN's do, so it probably exaggerates differences between layers. The slab's free faces can set its gap. The melt's height is fixed by an assumed volume for each oxide, which the added thickness mostly repeats.", "note": "This is one small glass. Its step scatters from glass to glass by 0.6 to 1.2 V, depending on the layer, so only the mean of many is a prediction. A state's shares are as the DFT code divides it among the atoms, and another division would give other shares.", "zero_of_the_shifts": "The blank only adds HfO₂ to HfO₂, which should shift nothing, yet its vacuum step lies 0.26 ± 0.05 V from that of the stack with no layer, for an unknown cause. So the zero of these shifts is unsure by about that much, and those from the blank were mostly more negative than the measured ones. This layer's mean shift is negative from the blank and positive from the stack with no layer, so the calculation doesn't show which way it moves a threshold.", "threshold_shift_of_all_cells_V": {"mean": -0.179, "standard_error": 0.084, "cells": 123, "mean_from_the_stack_with_no_layer": 0.086}, "r2SCAN": {"vacuum_step_hafnia_less_silica_eV": -0.983, "slab_gap_eV": 2.834, "highest_filled_state_shares": {"Si": 0.0, "O": 0.95, "Hf": 0.05, "Ge": 0.0, "Mo": 0.0}, "lowest_empty_state_shares": {"Si": 0.0, "O": 0.39, "Hf": 0.06, "Ge": 0.02, "Mo": 0.52}, "threshold_shift_V": -1.038, "largest_force_left_eV_per_angstrom": 0.175, "dopants": {"Ge": {"effective_coordination_number": 4.24, "oxygen_bond_angstrom": 1.79, "share_of_its_oxygens_on_Si": 0.25, "share_of_its_oxygens_on_Hf": 0.38}, "Mo": {"effective_coordination_number": 4.02, "oxygen_bond_angstrom": 1.789, "share_of_its_oxygens_on_Si": 0.16, "share_of_its_oxygens_on_Hf": 0.44}}, "Si_O_Si_bridges": 45, "oxygens_on_one_Si": 6, "O_O_bonds": 0}, "structure_from_the_learned_potentials": {"cell_angstrom": [10.5, 10.5, 30.0], "elements": "Si O O Si O O Si O O O O O O O O O O O Si Si O Si O O O O Si Si O O Si O O Si Si O Si O Si Si O O O O Si Si O O O O O O O Si Si O O O Si Si Si O O Si O O O Si O O O Si O Hf Hf O Hf O O O Hf O O Hf O O O O O O Hf Hf Hf O O O O Hf O Hf Hf O O Hf Hf O O Hf O Hf Hf O Hf O Hf O Hf O O O O O Hf O O Hf O O O Hf O O O O O O O O O O O Hf O Hf O O O Ge Mo O O O Mo O O O O O O Ge O O Mo Mo Mo O O O O O Mo O O O", "tags": "110110010111001001101111011001000100010100000111100100100011011010001010111222122112212221121211222211121221122221121111221122121121211221221112111111111111111111111111111111", "positions_angstrom": [[2.793, 9.433, 10.786], [3.392, 6.486, 9.766], [6.627, 9.704, 5.248], [9.501, 1.553, 11.666], [6.788, 6.288, 12.19], [6.718, 4.893, 7.441], [4.509, 2.993, 8.155], [5.891, 2.911, 8.994], [7.6, 8.615, 7.539], [9.864, 1.948, 10.125], [3.663, 5.807, 12.539], [6.774, 9.678, 10.073], [5.556, 5.339, 5.104], [1.045, 4.351, 5.765], [3.936, 9.741, 9.686], [8.348, 3.036, 8.105], [1.243, 9.675, 5.378], [7.465, 4.659, 10.07], [0.102, 5.932, 10.636], [0.204, 8.68, 6.155], [3.3, 8.179, 11.636], [6.985, 10.11, 11.645], [0.446, 1.277, 12.411], [0.086, 6.92, 9.357], [4.457, 6.346, 7.224], [8.406, 0.394, 11.775], [2.946, 6.628, 11.332], [7.862, 9.688, 6.324], [9.864, 2.401, 6.068], [0.222, 4.412, 10.184], [4.021, 10.445, 8.264], [7.293, 3.114, 5.656], [2.915, 6.08, 5.131], [0.585, 2.946, 9.675], [3.371, 5.82, 8.286], [4.822, 3.277, 6.575], [7.117, 3.914, 8.685], [9.187, 9.084, 9.711], [1.555, 5.878, 6.02], [7.68, 6.061, 10.862], [3.652, 4.265, 8.704], [3.831, 10.454, 5.144], [1.917, 5.953, 7.602], [3.85, 1.557, 8.354], [6.113, 4.17, 6.103], [1.961, 1.595, 11.91], [7.369, 7.166, 9.717], [10.155, 6.114, 16.051], [10.345, 2.361, 15.271], [1.891, 1.73, 5.997], [5.171, 9.845, 7.282], [1.875, 2.374, 10.488], [8.015, 0.734, 6.813], [0.844, 2.901, 6.501], [6.765, 7.401, 13.397], [9.223, 9.119, 5.646], [2.683, 10.059, 7.428], [0.941, 3.118, 8.115], [0.134, 8.527, 9.279], [7.701, 8.655, 9.194], [2.395, 0.167, 5.942], [1.371, 6.354, 11.511], [7.004, 8.841, 12.656], [8.362, 2.306, 6.634], [1.321, 9.178, 10.159], [4.749, 7.971, 5.225], [0.517, 7.113, 5.763], [4.431, 6.442, 5.61], [9.207, 6.136, 11.414], [0.293, 8.938, 7.762], [8.931, 2.821, 12.52], [5.069, 9.499, 5.683], [8.471, 4.541, 14.73], [9.249, 0.312, 19.326], [1.099, 2.178, 20.717], [3.659, 9.163, 23.076], [4.776, 7.415, 23.365], [6.141, 0.412, 24.838], [2.198, 0.414, 21.079], [3.658, 5.668, 23.077], [4.774, 0.414, 23.363], [5.03, 7.476, 21.221], [4.814, 0.235, 21.196], [7.44, 9.157, 24.466], [3.659, 2.166, 23.075], [8.2, 5.445, 20.025], [8.909, 5.661, 23.077], [6.186, 2.158, 22.879], [8.584, 0.408, 24.888], [5.387, 5.791, 19.252], [3.556, 0.358, 19.54], [2.191, 9.162, 24.47], [9.243, 4.064, 18.987], [3.335, 3.916, 24.889], [10.21, 9.012, 19.282], [2.304, 3.778, 20.757], [8.584, 3.906, 24.887], [4.774, 3.917, 23.363], [8.589, 7.41, 24.894], [7.436, 2.157, 24.464], [1.166, 9.082, 20.808], [4.582, 4.169, 17.582], [7.541, 7.796, 20.62], [2.188, 2.164, 24.465], [1.274, 5.626, 17.276], [0.892, 3.914, 24.839], [8.911, 9.157, 23.076], [9.133, 7.307, 19.53], [7.898, 7.142, 14.568], [10.028, 7.409, 23.368], [10.024, 3.909, 23.364], [0.94, 9.153, 22.886], [7.439, 5.658, 24.466], [10.211, 0.323, 21.173], [6.214, 9.392, 20.758], [3.34, 7.416, 24.896], [0.737, 1.631, 17.059], [0.1, 8.956, 14.77], [8.347, 7.318, 17.558], [9.682, 0.594, 17.416], [6.187, 9.156, 22.882], [6.147, 7.41, 24.839], [3.761, 7.365, 19.534], [9.894, 2.23, 19.415], [6.142, 3.912, 24.837], [2.188, 5.665, 24.469], [4.46, 2.263, 19.449], [0.936, 2.158, 22.881], [7.413, 0.068, 19.793], [6.495, 5.996, 20.897], [6.187, 5.66, 22.881], [5.063, 9.065, 19.12], [0.937, 5.658, 22.883], [5.41, 4.146, 21.073], [0.545, 4.501, 13.652], [3.335, 0.416, 24.888], [8.908, 2.157, 23.073], [4.818, 1.109, 14.718], [0.897, 7.409, 24.844], [0.893, 0.414, 24.838], [3.769, 9.102, 15.633], [1.312, 5.48, 20.764], [10.288, 7.333, 21.22], [10.025, 0.408, 23.364], [1.842, 1.45, 18.814], [6.438, 9.422, 16.425], [0.012, 5.801, 18.954], [3.706, 6.668, 14.086], [1.604, 8.879, 15.514], [5.692, 3.196, 13.276], [2.567, 9.056, 19.28], [6.42, 5.827, 16.206], [8.332, 6.155, 16.174], [3.488, 5.66, 15.578], [8.45, 4.66, 17.278], [5.755, 0.611, 12.036], [0.651, 3.746, 17.504], [10.281, 4.029, 21.101], [5.312, 7.351, 14.124], [4.826, 5.742, 16.803], [2.326, 7.275, 21.026], [2.986, 2.377, 12.891], [5.384, 3.704, 19.256], [4.862, 9.302, 16.999], [9.725, 3.53, 14.068], [1.488, 7.735, 16.88], [2.735, 0.18, 11.789], [1.712, 0.132, 16.099], [7.055, 3.25, 19.008], [2.309, 7.717, 14.143], [4.792, 1.78, 13.178], [2.522, 5.863, 18.846], [4.407, 7.344, 17.472], [4.286, 0.396, 17.568]]}, "structure_after_r2SCAN": {"cell_angstrom": [10.5, 10.5, 30.0], "elements": "Si O O Si O O Si O O O O O O O O O O O Si Si O Si O O O O Si Si O O Si O O Si Si O Si O Si Si O O O O Si Si O O O O O O O Si Si O O O Si Si Si O O Si O O O Si O O O Si O Hf Hf O Hf O O O Hf O O Hf O O O O O O Hf Hf Hf O O O O Hf O Hf Hf O O Hf Hf O O Hf O Hf Hf O Hf O Hf O Hf O O O O O Hf O O Hf O O O Hf O O O O O O O O O O O Hf O Hf O O O Ge Mo O O O Mo O O O O O O Ge O O Mo Mo Mo O O O O O Mo O O O", "tags": "110110010111001001101111011001000100010100000111100100100011011010001010111222122112212221121211222211121221122221121111221122121121211221221112111111111111111111111111111111", "positions_angstrom": [[2.774, 9.451, 10.779], [3.401, 6.495, 9.76], [6.627, 9.704, 5.248], [9.523, 1.608, 11.626], [6.707, 6.388, 12.118], [6.718, 4.893, 7.441], [4.509, 2.993, 8.155], [5.891, 2.913, 8.993], [7.6, 8.615, 7.539], [9.927, 1.923, 10.08], [3.61, 5.848, 12.557], [6.792, 9.835, 9.952], [5.556, 5.339, 5.104], [1.045, 4.351, 5.765], [3.928, 9.754, 9.689], [8.348, 3.036, 8.105], [1.243, 9.675, 5.378], [7.441, 4.709, 10.043], [0.069, 5.947, 10.626], [0.204, 8.68, 6.155], [3.297, 8.201, 11.624], [6.971, 10.276, 11.522], [0.457, 1.427, 12.422], [0.03, 6.917, 9.333], [4.457, 6.346, 7.224], [8.443, 0.435, 11.747], [2.93, 6.654, 11.316], [7.862, 9.688, 6.324], [9.864, 2.401, 6.068], [0.202, 4.423, 10.18], [4.021, 10.445, 8.264], [7.293, 3.114, 5.656], [2.915, 6.08, 5.131], [0.618, 2.968, 9.674], [3.371, 5.82, 8.286], [4.822, 3.277, 6.575], [7.117, 3.914, 8.685], [9.186, 9.112, 9.708], [1.555, 5.878, 6.02], [7.641, 6.112, 10.832], [3.652, 4.265, 8.704], [3.831, 10.454, 5.144], [1.917, 5.953, 7.602], [3.85, 1.557, 8.354], [6.113, 4.17, 6.103], [1.991, 1.652, 11.912], [7.337, 7.244, 9.718], [10.193, 6.431, 15.714], [10.226, 2.692, 15.064], [1.891, 1.73, 5.997], [5.171, 9.845, 7.282], [1.925, 2.442, 10.492], [8.015, 0.734, 6.813], [0.844, 2.901, 6.501], [6.665, 7.572, 13.242], [9.223, 9.119, 5.646], [2.683, 10.059, 7.428], [0.941, 3.118, 8.115], [0.118, 8.523, 9.275], [7.697, 8.716, 9.18], [2.395, 0.167, 5.942], [1.35, 6.413, 11.457], [6.84, 8.991, 12.479], [8.362, 2.306, 6.634], [1.319, 9.16, 10.138], [4.749, 7.971, 5.225], [0.517, 7.113, 5.763], [4.431, 6.442, 5.61], [9.166, 6.145, 11.399], [0.293, 8.938, 7.762], [8.871, 2.918, 12.348], [5.069, 9.499, 5.683], [8.409, 4.873, 14.424], [9.205, 0.756, 18.998], [1.136, 2.604, 20.371], [3.652, 9.602, 22.71], [4.77, 7.853, 22.999], [6.135, 0.85, 24.472], [2.193, 0.821, 20.74], [3.651, 6.107, 22.711], [4.768, 0.852, 22.997], [5.004, 7.881, 20.834], [4.792, 0.622, 20.864], [7.433, 9.596, 24.1], [3.652, 2.604, 22.709], [8.189, 5.866, 19.714], [8.903, 6.099, 22.711], [6.179, 2.596, 22.513], [8.577, 0.846, 24.522], [5.416, 6.206, 18.746], [3.549, 0.738, 19.195], [2.185, 9.6, 24.104], [9.26, 4.482, 18.716], [3.328, 4.354, 24.523], [10.147, 9.456, 18.97], [2.314, 4.214, 20.421], [8.577, 4.345, 24.521], [4.767, 4.355, 22.997], [8.582, 7.848, 24.528], [7.43, 2.596, 24.098], [1.12, 9.525, 20.457], [4.758, 4.38, 17.281], [7.504, 8.217, 20.192], [2.182, 2.602, 24.099], [1.4, 6.015, 16.855], [0.886, 4.353, 24.473], [8.904, 9.596, 22.71], [9.153, 7.705, 19.17], [7.885, 7.44, 14.321], [10.021, 7.848, 23.002], [10.017, 4.348, 22.998], [0.933, 9.591, 22.52], [7.432, 6.097, 24.1], [10.199, 0.78, 20.822], [6.2, 9.815, 20.382], [3.334, 7.855, 24.53], [0.737, 2.038, 16.798], [0.164, 9.353, 14.392], [8.415, 7.69, 17.231], [9.682, 0.966, 17.115], [6.181, 9.594, 22.516], [6.14, 7.848, 24.473], [3.698, 7.848, 19.186], [9.999, 2.645, 19.002], [6.136, 4.351, 24.471], [2.182, 6.103, 24.103], [4.607, 2.531, 19.178], [0.929, 2.596, 22.515], [7.363, 0.543, 19.454], [6.464, 6.435, 20.507], [6.18, 6.098, 22.515], [5.023, 9.516, 18.762], [0.93, 6.096, 22.517], [5.345, 4.641, 20.682], [0.51, 4.681, 13.348], [3.328, 0.854, 24.522], [8.902, 2.595, 22.707], [5.306, 1.744, 14.6], [0.891, 7.847, 24.478], [0.886, 0.852, 24.473], [3.694, 9.6, 15.165], [1.318, 5.913, 20.402], [10.28, 7.762, 20.875], [10.018, 0.847, 22.998], [1.927, 1.901, 18.502], [6.365, 9.838, 16.004], [0.05, 6.194, 18.637], [3.657, 6.809, 14.045], [1.591, 9.25, 15.267], [5.68, 3.596, 12.718], [2.498, 9.482, 18.914], [6.448, 6.202, 16.036], [8.38, 6.478, 15.887], [3.43, 5.92, 15.619], [8.512, 4.968, 16.976], [5.8, 0.856, 11.881], [0.81, 4.166, 17.111], [10.286, 4.443, 20.753], [5.24, 7.534, 14.018], [4.931, 6.116, 16.819], [2.306, 7.724, 20.679], [3.044, 2.401, 12.89], [5.474, 3.982, 18.945], [4.789, 9.717, 16.567], [9.641, 3.8, 13.815], [1.36, 8.196, 16.686], [2.668, 0.197, 11.772], [1.668, 0.509, 15.863], [7.173, 3.58, 18.801], [2.254, 7.822, 14.114], [4.942, 2.116, 13.001], [2.583, 6.272, 18.506], [4.36, 7.823, 17.103], [4.242, 0.794, 17.195]]}, "run_times": ["melt and quench of 2 cells with the learned potential PET-MAD, 64 runs (174 atoms): 3,781 to 7,024 s each on 4 vCPUs (AMD EPYC, Intel Xeon).", "r²SCAN relaxation, 128 runs (174 atoms): 132 to 1,080 s each on 16 vCPUs (AMD EPYC, Intel Xeon).", "HSE06 single point, 3 runs (174 atoms): 662 to 1,084 s each on 16 vCPUs (AMD EPYC, Intel Xeon)."]}